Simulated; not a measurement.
{"formula": "Th7Os3", "space_group": "P6_3mc", "property": "relaxed structure and formation energy", "method": {"name": "r²SCAN", "program": "our DFT code", "known_error": "On alloys and other crystals with few anions or none in our tests, it missed measured formation enthalpies by 0.05 eV per atom and volumes by 1.5% on average. Its competing phases and elements may have used any of our builds. Put on one zero, their energies agreed within 0.13 meV per atom in nine of ten, but about one magnetic run in fifty ended in another state."}, "notes": ["A learned potential took the relaxation's first steps, and DFT finished it. No distortion of lower symmetry was looked for, except any that an order of spins or orbitals brings, so the crystal may be unstable against one.", "The values with spin–orbit coupling rest on a further run, with no atom moved. All the others leave it out. In our tests on ThN and ThTe, the coupling raised the formation energy by 0.01 eV per atom in our DFT code, but by 0.06 and 0.03 in VASP.", "The hull is built from a list of measured and predicted phases of these elements, in the same method. Most of those were relaxed by a learned potential and then loosely by DFT, which in a few left the potential's cell as it was.", "In our tests the cohesive energies of 22 transition metals missed by 0.4 eV per atom on average, and a compound carries its elements' errors in proportion.", "In our tests the cohesive energies of Th to Cm missed by up to 1 eV per atom.", "The states at the Fermi level are averaged over about 0.1 eV.", "A label such as Th1 counts that element's sites, in the structure's order.", "The formation energy is relative to fcc Th and hcp Os.", "Our list of phases has no other structure of this formula, so none was compared.", "Thorium has no stable isotope, so this crystal is radioactive."], "values": {"formation_energy_eV_per_atom": -0.35, "energy_above_hull_meV_per_atom": 0, "cohesive_energy_eV_per_atom": 6.94, "band_gap_eV": 0.0, "states_at_fermi_level_per_eV_per_atom": 0.93, "unenhanced_sommerfeld_coefficient_mJ_per_K2_per_mol_of_atoms": 2.18, "density_g_per_cm3": 13.22, "volume_Å3_per_atom": 27.57, "magnetic_order": "none", "formation_energy_with_spin_orbit_eV_per_atom": -0.352, "band_gap_with_spin_orbit_eV": 0.0, "states_at_fermi_level_with_spin_orbit_per_eV_per_atom": 0.87, "dimensions_of_bonding": 3, "is_polar": true, "nearest_neighbours_Å": {"Th–Os": 2.85}, "neighbours": {"Th1": "3 Os at 2.95 Å and 12 Th at 3.56 to 3.99 Å", "Th2": "4 Os (2 at 2.87, 1 at 3.11 and 1 at 3.61 Å) and 11 Th at 3.66 to 3.86 Å", "Th3": "4 Os (2 at 2.85 and 2 at 3.57 Å, the nearest two 101° apart) and 11 Th at 3.46 to 3.99 Å", "Os": "9 Th (6 at 2.85 to 3.11 and 3 at 3.57 to 3.61 Å)"}, "lowest_mixture_of_other_formulas": [{"formula": "Th3Os", "space_group": "Pnma", "share_of_atoms": 0.6, "formation_energy_eV_per_atom": -0.252, "structure_is_by_analogy": true}, {"formula": "Th5Os3", "space_group": "P-1", "share_of_atoms": 0.4, "formation_energy_eV_per_atom": -0.37, "structure_is_by_analogy": true}], "energy_above_that_mixture_meV_per_atom": -51}, "measured": ["Measured: band gap 0 eV (D10_2, a metal, no gap)."], "structure": {"cell": {"a": 9.989, "c": 6.381}, "sites": [["Th", "2b", "1/3", "2/3", 0], ["Th", "6c", 0.126, 0.874, 0.2247], ["Th", "6c", 0.461, 0.539, 0.521], ["Os", "6c", 0.1867, 0.8133, 0.7653]], "relaxed_in": "r²SCAN", "before_relaxation": {"source": "a calculated one from the Materials Project", "space_group": "P6_3mc", "cell": {"a": 10.005, "c": 6.381}, "sites": [["Th", "2b", "1/3", "2/3", 0], ["Th", "6c", 0.1261, 0.8739, 0.2248], ["Th", "6c", 0.4612, 0.5388, 0.5212], ["Os", "6c", 0.1867, 0.8133, 0.7664]]}}, "notes_on_the_results": {"notes": ["No lower state came from starting with parallel or opposed spins."]}, "run_times": {"relaxation_and_ground_state": ["Our DFT code, r²SCAN single point, 2 runs (20 atoms): 43 s (96 k-points, light settings) and 1.9 min (36 k-points, spin-polarised) on 4 vCPUs (AMD EPYC).", "Our DFT code, r²SCAN single point, 11 runs (20 atoms): from 25 s to 59 s (both of those: 96 k-points, spin-polarised, light settings) on 16 vCPUs (AMD EPYC), summing to 6.0 min.", "Our DFT code, r²SCAN relaxation (20 atoms, 96 k-points, 6 steps): 34 s on 16 vCPUs (AMD EPYC).", "Our DFT code, r²SCAN single point with band energies (20 atoms, 96 k-points, bands at 72 k-points): 54 s on 16 vCPUs (AMD EPYC).", "Our DFT code, r²SCAN single point with density of states (20 atoms, 45 k-points, 360-point k-mesh for the density of states): 25 s on 16 vCPUs (AMD EPYC).", "Our DFT code, r²SCAN+SOC single point with density of states (20 atoms, 45 k-points, 360-point k-mesh for the density of states): 2.2 min on 16 vCPUs (AMD EPYC).", "Together these used 2.9 vCPU-hours."]}}